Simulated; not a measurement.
{"title": "Cl₂ breaking the Si–O back bond of (*O)₂SiF₂, on α-cristobalite SiO₂(101) with 4.9 F per nm² (after 1 HF)", "sort": "cleavage of a back bond", "process": "chemical etching, by neutral molecules or atoms in a vacuum, with no ions, light or solvent", "equation": "(*O)₂SiF₂ + Cl₂(g) → (*O)SiClF₂ + *OCl", "notation": "A star marks an atom that is bound to the rest of the solid, a dot a dangling bond, and (g) one molecule or atom in the gas.", "surface": "α-cristobalite SiO₂(101) with 4.9 F per nm². The surface had already been through (*O)₃SiF + HF(g) → (*O)₂SiF₂ + *OH. Each earlier step gave the lowest such product that a search found, whatever its barrier.", "molecules": ["Cl₂, chlorine"], "series": [{"series": "A molecule breaks one of a surface atom's bonds (the proton's relay: none; the surface: α-cristobalite SiO₂(101) with 4.9 F per nm²; the site: 1; the bond: to *O (a back bond); the atom's end groups: F₂; the atom's bonds to the solid: 2; the earlier steps: 1 × HF)", "what_changes": "the etchant", "here": "Cl₂"}, {"series": "A molecule breaks one of a surface atom's bonds (the etchant: Cl₂; the proton's relay: none; the atom's end groups: F₂; the atom's bonds to the solid: 2; the earlier steps: 1 × HF; the kind of bond: one to the solid)", "what_changes": "the surface and its site", "here": "α-cristobalite SiO₂(101) with 4.9 F per nm²; site 1; (*O)₂SiF₂; bond to *O (a back bond)"}, {"series": "A molecule breaks one of a surface atom's bonds (the etchant: Cl₂; the proton's relay: none; the surface: α-cristobalite SiO₂(101) with 4.9 F per nm²; the site: 1; the atom's end groups at first: F; the kind of bond: one to the solid; the earlier steps' gas: HF)", "what_changes": "the number of earlier steps on that atom", "here": "1, (*O)₂SiF₂, bond to *O (a back bond)"}], "method": {"slab": "The slab was cut from the bulk crystal, with two sheets of tetrahedra. Its lowest layers are held at the bulk's places, and their cut bonds are capped with H. Its top was annealed with the learned potential PET-MAD-S 1.6, and r²SCAN+rVV10 then chose among several forms. For this record DFT relaxed all but the 40 held atoms of the slab's 106 (Si₃₂H₉O₅₆F₉), in a periodic cell of 12.86 by 12.86 Å at 99° (1.63 nm²) that is 25 Å high. The cell's sides and the held atoms' places were set beforehand, with our DFT code, another plane-wave PAW code.", "dft": "Plane-wave PAW DFT in VASP 6.6.1, with a cutoff of 500 eV, the Γ point alone, Gaussian smearing of 0.01 eV and a dipole correction. Each gas is one molecule in a box, at the same cutoff. The PAW datasets are VASP's Cl_h, F_GW_new, H_GW, O_GW_new and Si, whose projectors are applied in real space on slabs. Structures were converged on r²SCAN+rVV10's own forces, to 0.03 eV/Å unless a doubt says otherwise, by our optimiser, in which a learned potential only chooses the next point. Each energy is then a single point from a fresh start, with its total moment held at a whole number. Where a closed shell on a slab had orbitals that polarise easily, or a narrow gap, a start with opposed moments was tried too, and a triplet if that won, if the gap was narrow or, in r²SCAN+rVV10, if one atom had filled and empty levels close together. A molecule with a small gap was tried at other total moments. Other methods began from r²SCAN+rVV10's moments, and on a slab kept an open shell's total. The lowest state is given, and that search can miss a lower one. The values in HSE06-D3(BJ), rev-vdW-DF2 and RPBE are such single points on r²SCAN+rVV10's structures, and not those methods' own minima or saddles. RPBE has no dispersion term, so can put a state that dispersion binds, as it does a large adsorbed molecule, far too high. Short launches in RPBE start each run, seed its spins, and print the charges of r²SCAN+rVV10's orbitals, which they then hold still. Their energies and forces, of which VASP can warn, aren't used. HSE06's exact exchange is on VASP's coarser grid (PRECFOCK = Fast), which by an estimate puts about 1% of such cases off by 0.02 to 0.05 eV, or over 10% of a small value.", "search": "Paths were searched with the potential PET-MAD (PET-MAD-S 1.6, learned from r²SCAN without spin), with D3(BJ) added. From 2 choices of reacting atoms it relaxed 98 poses with the bonds half made, tried to climb from 4 of them to saddles, and drove the bonds from 10 other starts, and found 11 paths, repeats included. 5 of the lowest paths were then tried in DFT. The record gives one that runs downhill from the gas if there is one, and otherwise the lowest, preferring those without side reactions. Each saddle has a negative curvature in DFT, and was followed down on both sides. A lower path, or another reaction altogether, may exist. Any barrier between the gas and the path's start wasn't searched for in DFT. Beside those counts, a second search from 22 new starts, with another learned potential, offered DFT two further paths. The path that is given came from it. Paths that begin after some other reaction were refused. The lowest product was also sought by a second search, from new starts.", "clusters": "A value “on a cluster” is the slab's in HSE06-D3(BJ), plus the named method's less HSE06-D3(BJ)'s on H4Cl2F2O2Si2, which is cut from each structure around the reacting atoms, with H on its 4 cut bonds. A gas is its own cluster. Those runs are PySCF's, all-electron and scalar-relativistic (X2C), with density fitting and no counterpoise correction. The functionals are in x2c-TZVPPall with added diffuse functions, and the VV10 and rVV10 terms are evaluated on densities that were converged without them. CCSD(T) is on restricted Hartree–Fock orbitals in x2c-TZVPPall, with a frozen core, and without the empty natural orbitals that MP2 and HSE06 hardly fill. MP2 adds those orbitals and the step to x2c-QZVPPall with diffuse functions, without extrapolating. Whatever the cluster leaves out, such as most of a molecule's binding by dispersion, stays the hybrid's. As a test of the cut, the change from r²SCAN+rVV10 to HSE06-D3(BJ) in the barrier differs by 0.04 eV between cluster and slab, or 2% of that value. In six steps of deposition, ωB97M-V's values on a cluster lay a mean 0.07 eV (6%) from its values on the whole slab in our DFT code, mostly binding more, and 0.19 eV (25%) for one adsorption.", "zero_point_terms": "They are harmonic, from the vibrations of 8 atoms at and around the reacting bonds, with all the others held. DFT's are from central differences of 0.03 Å, which soften the turning of an X–H, so that a free H₂'s or HF's reads up to about 200i cm⁻¹. "}, "known_errors": ["Where 17 saddles from the same search were set against experiments, mostly for small molecules on silicon and metals, r²SCAN+rVV10's energy from the gas was off by 0.38 eV on average (70% of their mean size), and too low in 16. Against seven measured activation energies of eliminations from silanes, halodisilanes and germanes in the gas, r²SCAN+rVV10 with zero-point terms was off by 0.18 eV on average (8%), and missed our mark on the changes between like reactions (0.28 eV off, or about 100% of their mean size). On those molecules ωB97M-V (7%) and CCSD(T) (5%) met our marks. The highest step of one atom's removal didn't predict the measured activation energies of eight whole etches of Si and SiO₂, and missed our mark. Three of those, all by halogens or their atoms, had a stage for which no path to a stable product was found, and the other five were off by 0.8 eV on average (about 80%). These checks, and any counts of repeated searches, are from calculations in our DFT code, another code. The quickest 26 of 28 steps that were searched afresh in both codes had the same sort of outcome, though in one a search found only a part of the path. Their r²SCAN+rVV10 barriers and other energies differed by a mean 0.018 eV (under 2%), and by at most 0.05 eV but for two reaction energies (0.13 and 0.28 eV), whose searches probably found different products. The other 2 weren't compared.", "In a random 44 steps with a whole barrier, a harder search from another seed moved that by a mean 0.04 eV (3%), and lowered no highest saddle by over 0.05 eV, but in two it found only a barrier 0.3 or 0.5 eV (5 or 48%) higher. Of eight with a partial or stray path, it lowered one by 1.05 eV (75% of those barriers' mean). Of 11 with no barrier, it gave a saddle in one. ", "Energies are electronic ones, extrapolated to no smearing, with no zero-point, thermal or entropy terms and no spin–orbit coupling. They hold for this slab and coverage, and the slab's size wasn't varied for this case.", "A surface that earlier steps prepared may not be in its lowest form. "], "doubts": ["In this step both of the molecule's halves form new bonds. A step in which one atom is taken and the rest escapes as a radical wasn't searched, and may be easier.", "Some of these results are doubtful; see the notes after them."], "reacting_bonds": {"mechanism_searched": "The reacting Si atom gains Cl, and the O atom from which it parts gains Cl.", "site_and_mechanism": "directly", "bonds_to_form": ["Si81–Cl107", "O78–Cl108"], "bonds_to_break": ["Cl107–Cl108", "Si81–O78"]}, "outcome": "Two saddles were found on the path.", "values": [{"quantity": "barrier", "definition": "The energy of saddle 2 less that of the adsorbed complex. It's the path's largest rise from a minimum to a later saddle. The path itself starts 0.45 eV above the latter, and no barrier between those two was calculated. Each method takes its own largest such value, among the sound states that it calculated, so in HSE06-D3(BJ) and ωB97M-V on a cluster it's from the adsorbed complex to saddle 1.", "eV": {"r²SCAN+rVV10": 2.69, "CCSD(T) on a cluster": 3.34, "HSE06-D3(BJ)": 2.99, "rev-vdW-DF2": 2.43, "RPBE": 2.51, "ωB97M-V on a cluster": 3.36}, "agreement": "The slab's 3 methods with dispersion span 0.56 eV, or 21% of r²SCAN+rVV10's value.", "zero_point_term_to_add_eV": {"r²SCAN+rVV10": -0.01}}, {"quantity": "saddle's energy from the gas", "definition": "The energy of saddle 2 less that of the reactants apart. It's negative where the saddle lies below the gas's level. Each method takes its own largest such value, among the sound states that it calculated, so in HSE06-D3(BJ) and ωB97M-V on a cluster it's from the reactants apart to saddle 1.", "eV": {"r²SCAN+rVV10": 2.41, "CCSD(T) on a cluster": 3.07, "HSE06-D3(BJ)": 2.72, "rev-vdW-DF2": 2.2, "RPBE": 2.68, "ωB97M-V on a cluster": 3.1}, "agreement": "The slab's 3 methods with dispersion agree on the sign, and span 0.52 eV, or 22% of r²SCAN+rVV10's value. RPBE, without dispersion, has the same sign as r²SCAN+rVV10.", "zero_point_term_to_add_eV": {"r²SCAN+rVV10": 0.0}}, {"quantity": "reverse barrier", "definition": "The energy of saddle 2 less that of the path's end. It's the largest such rise on the way back from the path's end. Each method takes its own largest such value, among the sound states that it calculated, so in HSE06-D3(BJ) and ωB97M-V on a cluster it's from the path's end to saddle 1.", "eV": {"r²SCAN+rVV10": 1.42, "CCSD(T) on a cluster": 1.89, "HSE06-D3(BJ)": 1.61, "rev-vdW-DF2": 1.2, "RPBE": 1.05, "ωB97M-V on a cluster": 1.98}, "agreement": "The slab's 3 methods with dispersion span 0.41 eV, or 29% of r²SCAN+rVV10's value.", "zero_point_term_to_add_eV": {"r²SCAN+rVV10": -0.01}}, {"quantity": "largest rise", "definition": "Each method's own largest rise from one state to a later one, between the reactants and the products, among the states that it calculated. In r²SCAN+rVV10 it's from the adsorbed complex to saddle 2.", "eV": {"r²SCAN+rVV10": 2.69, "CCSD(T) on a cluster": 3.34, "HSE06-D3(BJ)": 2.99, "rev-vdW-DF2": 2.43, "RPBE": 2.68, "ωB97M-V on a cluster": 3.36}, "agreement": "The slab's 3 methods with dispersion span 0.56 eV, or 21% of r²SCAN+rVV10's value.", "zero_point_term_to_add_eV": {"r²SCAN+rVV10": -0.01}}, {"quantity": "adsorption energy", "definition": "The energy of the adsorbed complex less that of the reactants apart. It's negative where the gas binds, before it reacts. Only places near the reacting sites were searched.", "eV": {"r²SCAN+rVV10": -0.28, "CCSD(T) on a cluster": -0.26, "HSE06-D3(BJ)": -0.27, "rev-vdW-DF2": -0.23, "RPBE": 0.17, "ωB97M-V on a cluster": -0.26}, "agreement": "The slab's 3 methods with dispersion agree on the sign, and span 0.05 eV, or 18% of r²SCAN+rVV10's value. RPBE, without dispersion, has the opposite sign to r²SCAN+rVV10.", "zero_point_term_to_add_eV": {"r²SCAN+rVV10": 0.01}}, {"quantity": "reaction energy", "definition": "The energy of the path's end less that of the reactants apart. It's negative where the step releases energy. The product is the minimum in which this path ends, and may not be the lowest.", "eV": {"r²SCAN+rVV10": 0.99, "CCSD(T) on a cluster": 1.18, "HSE06-D3(BJ)": 1.11, "rev-vdW-DF2": 1.0, "RPBE": 1.63, "ωB97M-V on a cluster": 1.11}, "agreement": "The slab's 3 methods with dispersion agree on the sign, and span 0.12 eV, or 12% of r²SCAN+rVV10's value. RPBE, without dispersion, has the same sign as r²SCAN+rVV10.", "zero_point_term_to_add_eV": {"r²SCAN+rVV10": 0.01}}, {"quantity": "reaction energy to the lowest product found", "definition": "The same equation's energy, to the lowest product of a separate search over sites and conformers, which a learned potential proposed and DFT relaxed. No path to that product was calculated. This case's series take this value. Its route or site: directly. In it O78 is bonded to Si54 and Cl108; Si81 is bonded to F101, F105, O85 and Cl107; Cl107 is bonded to Si81; Cl108 is bonded to O78.", "eV": {"r²SCAN+rVV10": 0.94, "HSE06-D3(BJ)": 1.06, "rev-vdW-DF2": 0.95, "RPBE": 1.52}, "agreement": "The slab's 3 methods with dispersion agree on the sign, and span 0.12 eV, or 13% of r²SCAN+rVV10's value. RPBE, without dispersion, has the same sign as r²SCAN+rVV10."}], "rate_constants": {"about": "log₁₀ of rates in s⁻¹ over one saddle at one site, by harmonic transition-state theory. Each takes its method's energies, and r²SCAN+rVV10's quantum vibrations of the atoms that the zero-point terms cover, with those under 50 cm⁻¹ raised to that. The spread is that of the methods with dispersion. It isn't the whole error, since tunnelling, other paths, anharmonic motion and the other atoms' entropy are left out. None is given where a barrier is too low for the theory, or from a molecule that the method binds by under 3kT. They haven't been checked against measurements, and aren't rates of growth or etching.", "tables": [{"of": "From the gas over saddle 2. It's for a free site and an ideal gas at 1 Torr, and holds while adsorbed molecules mostly desorb again. None is given where they would mostly fill the site. In ωB97M-V on a cluster another of the path's rises is larger, so there the step can be slower than this.", "rates": [{"celsius": 25, "log10_per_second": {"r²SCAN+rVV10": -39.4, "CCSD(T) on a cluster": -50.6, "HSE06-D3(BJ)": -44.4, "rev-vdW-DF2": -35.8, "RPBE": -43.9, "ωB97M-V on a cluster": -50.4}, "spread_in_decades": 14.8}, {"celsius": 250, "log10_per_second": {"r²SCAN+rVV10": -21.6, "CCSD(T) on a cluster": -28.0, "HSE06-D3(BJ)": -24.5, "rev-vdW-DF2": -19.6, "RPBE": -24.2, "ωB97M-V on a cluster": -27.9}, "spread_in_decades": 8.4}, {"celsius": 600, "log10_per_second": {"r²SCAN+rVV10": -12.0, "CCSD(T) on a cluster": -15.9, "HSE06-D3(BJ)": -13.7, "rev-vdW-DF2": -10.8, "RPBE": -13.6, "ωB97M-V on a cluster": -15.8}, "spread_in_decades": 5.1}]}, {"of": "From the adsorbed complex over saddle 2. The molecule can desorb instead, so this doesn't rank gases by how readily they react. In ωB97M-V on a cluster another of the path's rises is larger, so there the step can be slower than this.", "rates": [{"celsius": 25, "log10_per_second": {"r²SCAN+rVV10": -34.1, "CCSD(T) on a cluster": -45.1, "HSE06-D3(BJ)": -38.9, "rev-vdW-DF2": -29.8, "RPBE": null, "ωB97M-V on a cluster": -44.9}, "spread_in_decades": 15.3}, {"celsius": 250, "log10_per_second": {"r²SCAN+rVV10": -14.7, "CCSD(T) on a cluster": -21.0, "HSE06-D3(BJ)": -17.4, "rev-vdW-DF2": -12.2, "RPBE": null, "ωB97M-V on a cluster": -20.8}, "spread_in_decades": 8.8}, {"celsius": 600, "log10_per_second": {"r²SCAN+rVV10": -4.4, "CCSD(T) on a cluster": -8.1, "HSE06-D3(BJ)": -6.0, "rev-vdW-DF2": null, "RPBE": null, "ωB97M-V on a cluster": -8.1}}]}, {"of": "Backwards from the path's end over saddle 2. In ωB97M-V on a cluster another of the path's rises is larger, so there the step can be slower than this.", "rates": [{"celsius": 25, "log10_per_second": {"r²SCAN+rVV10": -11.7, "CCSD(T) on a cluster": -19.7, "HSE06-D3(BJ)": -14.6, "rev-vdW-DF2": -8.0, "RPBE": -5.5, "ωB97M-V on a cluster": -20.7}, "spread_in_decades": 12.7}, {"celsius": 250, "log10_per_second": {"r²SCAN+rVV10": -1.4, "CCSD(T) on a cluster": -6.0, "HSE06-D3(BJ)": -3.1, "rev-vdW-DF2": 0.7, "RPBE": 2.1, "ωB97M-V on a cluster": -6.5}, "spread_in_decades": 7.2}, {"celsius": 600, "log10_per_second": {"r²SCAN+rVV10": 4.1, "CCSD(T) on a cluster": 1.3, "HSE06-D3(BJ)": 3.1, "rev-vdW-DF2": 5.3, "RPBE": 6.2, "ωB97M-V on a cluster": 1.0}, "spread_in_decades": 4.3}]}]}, "states": {"about": "All of these are r²SCAN+rVV10's, unless a key names another method. An atom's number is its place in the cell, and a bonded neighbour is any atom within about 1.3 times the sum of the covalent radii, which at a saddle can be a mere contact. Energies count from the surface before the step, with any arriving gas far away. An imaginary wavenumber is from DFT's curvature along a direction that the optimiser's model gave, so its size is roughly a lower limit. A slab's gap and edges are those of the whole thin slab at its k-points, surface states and underside included, so they aren't the material's own. Where a molecule has no bound empty level, its LUMO is a state of its box. The dipole is the whole cell's, and is positive where its positive end is on top. Bader's charges are from VASP's smooth valence density, in basins that critic2 found, and in tests lay up to 0.23 e from those of our DFT code (about 6% of Si's, and 10% of H's). ", "in_order": [{"state": "the surface before the step", "is": "a minimum", "lengths_Å": {"Si81–O78": 1.59}, "bonded_neighbours_Å": {"O78": "Si81 1.59, Si54 1.61", "Si81": "F101 1.57, F105 1.58, O78 1.59, O85 1.60"}, "bader_charges_e": {"O78": -1.63, "Si81": 3.28}, "gap_eV": {"r²SCAN+rVV10": 6.99, "HSE06-D3(BJ)": 8.18}, "band_edges_from_the_vacuum_eV": {"r²SCAN+rVV10": {"highest_filled": -9.26, "lowest_empty": -2.27}, "HSE06-D3(BJ)": {"highest_filled": -10.2, "lowest_empty": -2.02}}, "dipole_e_Å": -0.99, "angles_deg": {"Si81–O78–Si54": 168}}, {"state": "the arriving gas", "is": "a molecule of Cl₂", "lengths_Å": {"Cl107–Cl108": 1.99}, "bonded_neighbours_Å": {"Cl107": "Cl108 1.99", "Cl108": "Cl107 1.99"}, "bader_charges_e": {"Cl107": 0.0, "Cl108": 0.0}, "homo_lumo_gap_eV": {"r²SCAN+rVV10": 3.5, "HSE06-D3(BJ)": 4.8}}, {"state": "the adsorbed complex", "is": "a minimum off the path, the lowest that was found with the gas whole, which may lie at another site", "energy_eV": -0.28, "lengths_Å": {"Cl107–Cl108": 1.99, "Cl108–Si84": 3.66, "Cl108–O87": 3.23}, "bonded_neighbours_Å": {"Si84": "F104 1.57, O88 1.61, O79 1.61, O60 1.62", "O87": "Si83 1.61, Si63 1.61", "Cl107": "Cl108 1.99", "Cl108": "Cl107 1.99"}, "bader_charges_e": {"Si84": 3.26, "O87": -1.61, "Cl107": 0.01, "Cl108": 0.0, "sum over the atoms from the gas": 0.01}, "gap_eV": {"r²SCAN+rVV10": 3.49, "HSE06-D3(BJ)": 4.82}, "dipole_e_Å": -0.95}, {"state": "the path's start", "is": "a minimum", "energy_eV": 0.17, "lengths_Å": {"Si81–Cl107": 4.67, "O78–Cl108": 3.52, "Cl107–Cl108": 1.99, "Si81–O78": 1.6}}, {"state": "saddle 1", "is": "a saddle", "energy_eV": 2.41, "lengths_Å": {"Si81–Cl107": 3.11, "O78–Cl108": 2.04, "Cl107–Cl108": 2.18, "Si81–O78": 2.79}, "angles_deg": {"Cl108–Cl107–Si81": 43, "O78–Si81–Cl107": 91, "Cl107–Cl108–O78": 175, "Si81–O78–Cl108": 50}, "bonded_neighbours_Å": {"O78": "Si54 1.61, Cl108 2.04", "Si81": "F105 1.55, F101 1.56, O85 1.58, Cl108 2.14", "Cl107": "Cl108 2.18", "Cl108": "O78 2.04, Si81 2.14, Cl107 2.18"}, "bader_charges_e": {"O78": -1.27, "Si81": 3.2, "Cl107": -0.18, "Cl108": -0.09, "sum over the atoms from the gas": -0.27}, "gap_eV": {"r²SCAN+rVV10": 3.37, "HSE06-D3(BJ)": 4.54}, "dipole_e_Å": -0.87}, {"state": "intermediate 1", "is": "a minimum", "energy_eV": 2.38, "lengths_Å": {"Si81–Cl107": 2.97, "O78–Cl108": 2.0, "Cl107–Cl108": 2.21, "Si81–O78": 2.91}, "other_bonds_since_the_reactants": "Si81–Cl108 formed"}, {"state": "saddle 2", "is": "a saddle", "energy_eV": 2.41, "lengths_Å": {"Si81–Cl107": 2.66, "O78–Cl108": 1.91, "Cl107–Cl108": 2.27, "Si81–O78": 3.04}, "angles_deg": {"Cl108–Cl107–Si81": 51, "O78–Si81–Cl107": 94, "Cl107–Cl108–O78": 171, "Si81–O78–Cl108": 44}, "bonded_neighbours_Å": {"O78": "Si54 1.63, Cl108 1.91", "Si81": "F105 1.56, F101 1.56, O85 1.60, Cl108 2.14, Cl107 2.66", "Cl107": "Cl108 2.27, Si81 2.66", "Cl108": "O78 1.91, Si81 2.14, Cl107 2.27"}, "bader_charges_e": {"O78": -1.2, "Si81": 3.2, "Cl107": -0.3, "Cl108": -0.05, "sum over the atoms from the gas": -0.35}, "gap_eV": {"r²SCAN+rVV10": 3.54, "HSE06-D3(BJ)": 4.69}, "dipole_e_Å": -0.94}, {"state": "the path's end", "is": "a minimum", "energy_eV": 0.99, "lengths_Å": {"Si81–Cl107": 1.99, "O78–Cl108": 1.69, "Cl107–Cl108": 3.49, "Si81–O78": 3.95}, "bonded_neighbours_Å": {"O78": "Si54 1.66, Cl108 1.69", "Si81": "F101 1.57, F105 1.58, O85 1.62, Cl107 1.99", "Cl107": "Si81 1.99", "Cl108": "O78 1.69"}, "bader_charges_e": {"O78": -1.04, "Si81": 3.2, "Cl107": -0.72, "Cl108": 0.23, "sum over the atoms from the gas": -0.49}, "gap_eV": {"r²SCAN+rVV10": 4.04, "HSE06-D3(BJ)": 5.53}, "dipole_e_Å": -0.92}]}, "structures": {"about": "Positions in Å of the reacting groups and the atoms that hold them, with the vacuum along +z. The minima and saddles are r²SCAN+rVV10's. The slab is periodic in its plane, so two bonded atoms may be printed a cell apart.", "the path's start": "Si54 4.72 0.49 11.37; O78 5.87 0.77 12.47; Si81 7.01 1.08 13.56; O85 8.44 0.75 12.89; F101 6.99 2.58 14.03; F105 6.81 0.30 14.90; Cl107 5.92 -2.84 15.86; Cl108 6.46 -2.33 14.01", "saddle 1": "Si54 4.76 0.35 11.32; O78 6.10 0.41 12.22; Si81 7.96 0.59 14.29; O85 8.69 0.49 12.89; F101 7.89 2.04 14.84; F105 8.63 -0.39 15.30; Cl107 5.82 -0.28 16.37; Cl108 5.91 0.00 14.21", "saddle 2": "Si54 4.73 0.39 11.33; O78 6.10 0.52 12.20; Si81 8.21 0.25 14.37; O85 8.71 0.44 12.87; F101 8.66 1.50 15.19; F105 8.74 -1.12 14.88; Cl107 6.42 -0.04 16.32; Cl108 6.09 0.24 14.09", "the path's end": "Si54 4.72 0.43 11.34; O78 6.12 0.67 12.20; Si81 9.32 -0.19 14.36; O85 8.90 0.30 12.87; F101 9.24 1.04 15.33; F105 10.82 -0.67 14.32; Cl107 8.19 -1.68 15.04; Cl108 5.85 0.63 13.88"}, "notes_on_the_results": {"doubts": ["The path's start lies 0.45 eV above the adsorbed complex. No path up to it was converged, so a higher saddle may lie there.", "Another proposed path, which might be lower, came to nothing in DFT. A self-consistent calculation didn't converge."]}, "run_times": ["search for the lowest product with the learned potential PET-MAD and D3(BJ), 3 runs (106 to 108 atoms): 309 to 543 s each on 16 vCPUs (AMD EPYC, Intel Xeon).", "relaxations with the learned potential PET-MAD and D3(BJ) (106 atoms): 180 s on 8 vCPUs (Intel Xeon).", "search for the step's paths with the learned potential PET-MAD and D3(BJ) (108 atoms): 1,045 s on 16 vCPUs (AMD EPYC).", "starts for a second search with the learned potential PET-MAD and D3(BJ) (108 atoms): 421 s on 8 vCPUs (AMD EPYC).", "searches for saddles and their ends with a learned potential, and not DFT (108 atoms): 137 s on one shared H100.", "single points on a second search's paths with the learned potential PET-MAD and D3(BJ) (108 atoms): 51 s on 4 vCPUs (AMD EPYC).", "first guesses at the step's saddles with the learned potential PET-MAD and D3(BJ) (108 atoms): 243 s on 16 vCPUs (Intel Xeon).", "relaxations with a learned potential, and not DFT (108 atoms): 32 s on one shared H100.", "checks of the proposed structures with the learned potential PET-MAD and D3(BJ) (108 atoms): 17 s on 8 vCPUs (Intel Xeon).", "single points of a molecule or a capped cluster in HSE06-D3(BJ), ωB97M-V, r²SCAN+rVV10, in a triple-zeta basis, in PySCF, 6 runs (2 to 12 atoms): 11 to 101 s each on 8 vCPUs (AMD EPYC, Intel Xeon).", "CCSD(T) of a molecule or a capped cluster in a triple-zeta basis, with MP2 in a quadruple-zeta one, in PySCF, 2 runs (2 to 10 atoms): 8 to 100 s each on 8 vCPUs (AMD EPYC, Intel Xeon).", "CCSD(T) of a molecule or a capped cluster in a triple-zeta basis, with MP2 in a quadruple-zeta one, in PySCF, 4 runs (12 atoms): 265 to 297 s each on 16 vCPUs (AMD EPYC, Intel Xeon)."]}